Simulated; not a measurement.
{"formula": "Bi2Te3", "space_group": "R-3m", "property": "a dopant's or impurity's charge states, levels and formation energy", "of": {"defect": "interstitial Ti"}, "series": ["Guests between the atoms in Bi2Te3 (R-3m)", "Ti between the atoms in different crystals"], "results": {"r²SCAN+rVV10": {"method": {"name": "r²SCAN+rVV10 supercell at one k-point, searched from several starting structures in PBEsol, corrected for its size, and set against HSE06's band edges, with the energies of the states that are stable or nearly so from a larger supercell of 95 atoms at four k-points", "program": "VASP 6.6.1 for the supercells and the alignment of the band edges, and our DFT code for the host's permittivities, gap in HSE06 and competing phases, with our own scripts for the search, the relaxations and the size correction", "known_error": "As it's run here, against 10 measured levels of interstitials (all in Si or Ge), this method was 0.08 eV off on average, or 7% of the gap (18% at worst), where guessing mid-gap is 27% off. Any that it didn't find in the gap (2) count as at its edge. That passed our mark. For impurities of all sorts it missed our pass mark in Ge, since it lacked over a fifth of the levels and it often mistook the change from one guest to another: 29 levels were 24% of the gap off on average, and mostly too high. The tests of the method as it's run here weren't blind: the calculation, and our rules for which values count, were refined after results on those cases had been seen, though nothing was fitted to them. Formation energies were checked only for 8 interstitial 3d metals in Si, and were 0.43 eV (16%) from measured ones on average, and mostly too low.", "formation_energies": "They are VASP's, all lowered by 0.07 eV, which is our DFT code's difference from it on single points at a charge of +2, each with its own elements. That is because VASP's PAW files here are lighter."}, "values": {"host_band_gap_in_HSE06_eV": 0.84, "stable_charges": [4, 3, 2, 1], "further_charges_may_be_stable": true, "transition_levels": [{"charges": "+4/+3", "above_valence_band_eV": 0.09, "below_conduction_band_eV": 0.76}, {"charges": "+3/+2", "above_valence_band_eV": 0.35, "below_conduction_band_eV": 0.49}, {"charges": "+2/+1", "above_valence_band_eV": null, "below_conduction_band_eV": null}], "formation_energy_with_fermi_level_at_valence_band_top_eV": {"+4": -0.24, "+3": -0.15, "+2": 0.2, "+1": null}, "formation_energy_with_fermi_level_in_mid_gap_eV": 1.05, "growth_for_these_energies": {"favours_the_defect": "most", "chemical_potentials_from_elements_at_0_K_eV": {"Ti": -1.61}, "in_equilibrium_with": ["solid Bi₈Te₇ from the Materials Project", "solid TiTe₂ from the Materials Project"]}, "unpaired_electrons": {"+4": 0, "+3": 1, "+2": 2}, "capture_of_a_carrier": {"check_of_the_relaxation_energy": {"method": "r²SCAN+rVV10 in VASP, on its own structures, corrected for each cell's size", "in_the_first_supercell_at_one_k_point_eV": 0.08, "in_95_atoms_with_four_k_points_eV": 0.09}, "charge_before": 3, "captures": "electron", "zero_phonon_line_eV": 0.49, "relaxation_energy_eV": 0.08, "mean_phonon_energy_meV": null, "huang_rhys_factor": null, "classical_barrier_to_nonradiative_capture_eV": null, "emission_peak_if_radiative_eV": 0.41, "emission_width_at_300_K_eV": 0.15}}, "bader_charges": {"method": "Bader's partition of r²SCAN+rVV10's density in our DFT code, on VASP's structures and spins, in units of e. They are usually much smaller than formal charges.", "by_the_cell's_charge": {"+4": {"guest": 1.54, "nearest_neighbours": [{"element": "Te", "count": 6, "mean_charge": -0.52, "in_the_perfect_crystal": -0.42}]}, "+3": {"guest": 1.44, "nearest_neighbours": [{"element": "Te", "count": 6, "mean_charge": -0.55, "in_the_perfect_crystal": -0.42}]}, "+2": {"guest": 1.28, "nearest_neighbours": [{"element": "Bi", "count": 2, "mean_charge": 0.74, "in_the_perfect_crystal": 0.74}, {"element": "Te", "count": 6, "mean_charge": -0.56, "in_the_perfect_crystal": -0.42}]}}}, "second_code": {"method": "Our DFT code repeated the stable states in r²SCAN+rVV10 as single points on VASP's structures and spins, with its own PAW files and its own energies of the elements. It then searched each for a lower electronic state, with the spin free and the atoms held. The structures, the band edges, any change in a larger supercell and any hydrogen-like estimate are taken from the first calculation, so those aren't checked.", "levels_above_valence_band": {"(+4/+3)": {"VASP_eV": 0.09, "dft_eV": 0.06, "difference_as_percent_of_the_gap": -3.1}, "(+3/+2)": {"VASP_eV": 0.35, "dft_eV": 0.35, "difference_as_percent_of_the_gap": -0.1}}, "formation_energy_from_the_elements_in_mid_gap": {"VASP_eV": -0.49, "dft_eV": -0.56, "difference_as_percent": -14.4}, "search_by_charge": {"+4": "It found no state more than 0.05 eV lower.", "+3": "It found no state more than 0.05 eV lower.", "+2": "It found no state more than 0.05 eV lower."}}, "g0w0": {"method": "Our DFT code ran G₀W₀ from r²SCAN, without spin–orbit coupling, on the host's own cell, with a k-mesh of 7×7×3, and on the defect's closed shells, with the supercell's 50 sites and one k-point. A closed shell's quasiparticle gives the level with the atoms held, and our own code corrects that for the cell's size, taking its charge as a point. VASP's energy of the relaxation that follows is added where an electron leaves, and subtracted where one arrives. A level that takes several electrons at once is the mean of its steps. These levels weren't converged in the cell's size or checked against measurements, and a d or f level can depend strongly on the functional from which G₀W₀ starts.", "host's_gap_eV": 0.81, "levels": {"(+4/+3)": {"r²SCAN+rVV10's_level_as_percent_of_HSE06's_gap": 11, "G₀W₀'s_level_above_its_valence_band_eV": 0.25, "as_percent_of_its_gap": 31, "steps": [{"from_charge": 4, "to_charge": 3, "G₀W₀'s_level_with_the_atoms_held_eV": 0.27, "r²SCAN+rVV10's_relaxation_energy_eV": 0.09, "change_in_a_larger_supercell_eV": 0.07}]}}}}, "HSE06": {"method": {"name": "HSE06 supercell at one k-point, with the atoms relaxed from where r²SCAN+rVV10 left them after a search in PBEsol, and corrected for its size, with r²SCAN+rVV10's changes of energy in a larger supercell of 95 atoms at four k-points", "program": "Our DFT code, after the semilocal runs in VASP 6.6.1, with our own scripts for the search, the relaxations and the size correction", "known_error": "As it's run here, against 9 measured levels of interstitials (all in Si or Ge), this method was 0.13 eV off on average, or 12% of the gap (28% at worst), where guessing mid-gap is 26% off. Any that it didn't find in the gap (2) count as at its edge. That missed our pass mark, since it lacked over a fifth of the levels. It gave no value for 1 more. For impurities of all sorts it missed our pass mark in Ge, since it lacked over a fifth of the levels and it often mistook the change from one guest to another: 30 levels were 24% of the gap off on average, and mostly too high. The tests of the method as it's run here weren't blind: the calculation, and our rules for which values count, were refined after results on those cases had been seen, though nothing was fitted to them."}, "values": {"host_band_gap_eV": 0.86, "stable_charges": null, "transition_levels": [{"charges": "+3/+2", "above_valence_band_eV": 0.3, "below_conduction_band_eV": 0.57}, {"charges": "+2/+1", "above_valence_band_eV": null, "below_conduction_band_eV": null}, {"charges": "+1/0", "above_valence_band_eV": null, "below_conduction_band_eV": null}], "capture_of_a_carrier": {"check_of_the_relaxation_energy": {"method": "r²SCAN+rVV10 in VASP, on its own structures, corrected for each cell's size", "in_the_first_supercell_at_one_k_point_eV": 0.08, "in_95_atoms_with_four_k_points_eV": 0.09}, "charge_before": 3, "captures": "electron", "zero_phonon_line_eV": 0.57, "relaxation_energy_eV": 0.11, "mean_phonon_energy_meV": null, "huang_rhys_factor": null, "classical_barrier_to_nonradiative_capture_eV": null, "emission_peak_if_radiative_eV": 0.46, "emission_width_at_300_K_eV": 0.18}}}, "DD-RSH-CAM": {"method": {"name": "DD-RSH-CAM supercell at one k-point, with the atoms relaxed from where r²SCAN+rVV10 left them after a search in PBEsol, and corrected for its size, with r²SCAN+rVV10's changes of energy in a larger supercell of 95 atoms at four k-points", "program": "Our DFT code, after the semilocal runs in VASP 6.6.1, with our own scripts for the search, the relaxations and the size correction", "known_error": "As it's run here, against 9 measured levels of interstitials (all in Si or Ge), this method was 0.23 eV off on average, or 20% of the gap (54% at worst), and mostly too high, where guessing mid-gap is 26% off. Any that it didn't find in the gap (2) count as at its edge. That missed our pass mark, since it lacked over a fifth of the levels. It gave no value for 1 more. For impurities of all sorts it missed our pass mark in Ge, since it lacked over a fifth of the levels and it often mistook the change from one guest to another: 30 levels were 23% of the gap off on average, and mostly too high. The tests of the method as it's run here weren't blind: the calculation, and our rules for which values count, were refined after results on those cases had been seen, though nothing was fitted to them."}, "values": {"host_band_gap_eV": 0.7, "stable_charges": null, "transition_levels": [{"charges": "+3/+2", "above_valence_band_eV": 0.08, "below_conduction_band_eV": 0.62}, {"charges": "+2/+1", "above_valence_band_eV": null, "below_conduction_band_eV": null}, {"charges": "+1/0", "above_valence_band_eV": null, "below_conduction_band_eV": null}]}}}, "agreement": "This defect has no settled list of stable charges in HSE06 or DD-RSH-CAM, so the functionals aren't compared on those, or on whether it has donor or acceptor levels. The one level that can be compared is (+3/+2): r²SCAN+rVV10, HSE06 and DD-RSH-CAM put it 42%, 35% and 11% of the way up their gaps, and differ by 31% of the gap. Levels that aren't settled in r²SCAN+rVV10, HSE06 and DD-RSH-CAM are left out of this comparison, and may differ more. These results aren't independent: the hybrids start from r²SCAN+rVV10's structures and spins, or from each other's, and try no other charge, and r²SCAN+rVV10 takes HSE06's band edges.", "formation_energy_from_the_elements_in_mid_gap": {"about": "The guest comes from its element at 0 K, and any atom that it replaces returns to its own, so no compound limits their chemical potentials. The Fermi level is in the middle of HSE06's gap, and each method has its own lowest charge there. The elements have r²SCAN's structures and magnetic orders in each method, but for weak moments and moves worth under 0.05 eV, and any change that r²SCAN found in a larger supercell is added in each. Unless it's noted otherwise, the r²SCAN and rev-vdW-DF2 values are VASP's, shifted by our DFT code's difference from it on single points in r²SCAN. The HSE06 value comes from the same code and supercells as its levels, with no dispersion forces. The rev-vdW-DF2 value comes from single points in VASP on r²SCAN's structures and spins, at each charge within 0.5 eV of the lowest in r²SCAN. HSE06's and rev-vdW-DF2's formation energies haven't been checked against measurements. The charge in mid-gap is +2 in r²SCAN+rVV10, +3 in rev-vdW-DF2.", "r²SCAN+rVV10": {"program": "VASP, shifted towards our DFT code", "charge": 2, "energy_eV": -0.56}, "HSE06": {"no_value": "It isn't settled in this method."}, "rev-vdW-DF2": {"program": "VASP, shifted towards our DFT code", "charge": 3, "energy_eV": -0.16}, "agreement": {"on_the_sign": "they agree", "spread_eV": 0.4, "spread_as_percent_of_the_mean_size": 111}}, "explaining_quantities": {"about": "These are for the first supercell, and the charges that came out stable, except those whose energy is only an estimate. Each functional relaxes from the last one's structure, and stops once it's predicted to gain under 8 meV more (16 in r²SCAN, after its first step), so distances may be a few hundredths of an Å off its own minimum, or still the last one's. One k-point can split bonds that should be equal, by as much as 6% for a soft centre in a narrow gap, and so a splitting of that size doesn't show a real distortion. A guest's move off its site may be false too. Orbitals are Kohn–Sham ones at the supercell's one k-point, which misses the band edges, and count from that functional's own valence-band top with no correction for the cell's charge, so they aren't transition levels. The nearest atoms needn't all be bonded.", "host_band_edges_on_r²SCAN+rVV10's_structure_with_the_mean_potentials_aligned": {"r²SCAN+rVV10": {"valence_band_top_eV": 0.0, "conduction_band_bottom_eV": 0.66}, "HSE06": {"valence_band_top_eV": -0.18, "conduction_band_bottom_eV": 0.66}}, "host_static_permittivity_in_r²SCAN_principal_values": [23.5, 102.9, 102.9], "r²SCAN+rVV10": {"moments_and_shares": "within VASP's atomic spheres", "by_charge": {"+4": {"no_atom_moved_in_this_functional": true, "nearest_atoms_Å": {"Te": [2.76, 2.78, 2.83, 2.84, 2.85, 2.91]}, "largest_move_of_a_host_atom_Å": 0.34, "the_cell's_moment_μB": 0, "highest_filled_orbital": {"eV": -0.35, "percent_on_the_guest": 3}, "lowest_empty_orbital": {"eV": 0.21, "percent_on_the_guest": 70}}, "+3": {"nearest_atoms_Å": {"Te": [2.83, 2.85, 2.85, 2.86, 2.89, 2.9], "Bi": [3.48, 3.49]}, "largest_move_of_a_host_atom_Å": 0.32, "the_cell's_moment_μB": 1, "moment_on_the_guest_μB": 0.89, "highest_filled_orbital": {"eV": -0.18, "percent_on_the_guest": 70}, "lowest_empty_orbital": {"eV": 0.49, "percent_on_the_guest": 74}}, "+2": {"nearest_atoms_Å": {"Te": [2.87, 2.87, 2.88, 2.88, 2.92, 2.93], "Bi": [3.44, 3.44]}, "largest_move_of_a_host_atom_Å": 0.27, "the_cell's_moment_μB": 2, "moment_on_the_guest_μB": 1.42, "highest_filled_orbital": {"eV": 0.29, "percent_on_the_guest": 75}, "lowest_empty_orbital": {"eV": 0.99, "percent_on_the_guest": 25}}}}, "HSE06": {"moments_and_shares": "Hirshfeld's and Voronoi's, in our DFT code", "by_charge": {"+3": {"is_settled": false, "nearest_atoms_Å": {"Te": [2.84, 2.85, 2.85, 2.86, 2.89, 2.9], "Bi": [3.48, 3.49]}, "largest_move_of_a_host_atom_Å": 0.31, "the_cell's_moment_μB": 1, "moment_on_the_guest_μB": 0.96, "highest_filled_orbital": {"eV": -0.31, "percent_on_the_guest": 1}, "lowest_empty_orbital": {"eV": 1.1, "percent_on_the_guest": 47}}, "+2": {"is_settled": false, "nearest_atoms_Å": {"Te": [2.9, 2.9, 2.9, 2.91, 2.94, 2.94], "Bi": [3.44, 3.44]}, "largest_move_of_a_host_atom_Å": 0.26, "the_cell's_moment_μB": 2, "moment_on_the_guest_μB": 1.64, "highest_filled_orbital": {"eV": -0.13, "percent_on_the_guest": 57}, "lowest_empty_orbital": {"eV": 1.35, "percent_on_the_guest": 6}}}}, "DD-RSH-CAM": {"moments_and_shares": "Hirshfeld's and Voronoi's, in our DFT code", "by_charge": {"+3": {"is_settled": false, "nearest_atoms_Å": {"Te": [2.84, 2.86, 2.86, 2.87, 2.91, 2.91], "Bi": [3.47, 3.48]}, "largest_move_of_a_host_atom_Å": 0.31, "the_cell's_moment_μB": 1, "moment_on_the_guest_μB": 0.99, "highest_filled_orbital": {"eV": -0.35, "percent_on_the_guest": 1}, "lowest_empty_orbital": {"eV": 0.98, "percent_on_the_guest": 32}}, "+2": {"is_settled": false, "nearest_atoms_Å": {"Te": [2.91, 2.91, 2.92, 2.92, 2.95, 2.95], "Bi": [3.43, 3.43]}, "largest_move_of_a_host_atom_Å": 0.26, "the_cell's_moment_μB": 2, "moment_on_the_guest_μB": 1.69, "highest_filled_orbital": {"eV": -0.35, "percent_on_the_guest": 3}, "lowest_empty_orbital": {"eV": 1.18, "percent_on_the_guest": 4}}}}}, "structure": {"host": {"relaxed_in": "r²SCAN+rVV10", "relaxed_by": "our DFT code", "cell": {"a": 4.395, "c": 31.38}, "sites": [["Bi", "6c", 0, 0, 0.3984], ["Te", "3a", 0, 0, 0], ["Te", "6c", 0, 0, 0.2137]], "starting_structure": "a measured one from the Crystallography Open Database"}, "defect_in_r²SCAN+rVV10": {"supercell_vectors_Å": [[-10.987, 3.806, 0.0], [-2.197, 6.344, -10.46], [-2.197, -8.881, -10.46]], "the_16_nearest_atoms_from_the_guest_by_charge_Å": {"+4": [["Te", -2.04, 1.18, 1.43], ["Te", 0.01, 2.33, -1.52], ["Te", 0.0, -2.42, 1.47], ["Te", 2.03, -1.3, -1.5], ["Te", 2.2, 1.15, 1.39], ["Te", -2.16, -1.28, -1.46], ["Bi", 0.07, -0.03, 3.47], ["Bi", -0.06, -0.13, -3.53], ["Te", 4.43, 2.45, -1.38], ["Te", 0.02, 5.09, 1.35], ["Te", -4.45, 2.46, -1.42], ["Te", -4.41, -2.57, 1.33], ["Bi", 2.17, 3.78, 3.06], ["Te", 4.45, -2.58, 1.38], ["Bi", -4.39, -0.14, 3.08], ["Bi", 4.38, 0.01, -3.12]], "+3": [["Te", 0.0, 2.38, -1.53], ["Te", -2.06, 1.25, 1.51], ["Te", 0.01, -2.41, 1.53], ["Te", 2.06, -1.29, -1.51], ["Te", 2.19, 1.21, 1.45], ["Te", -2.18, -1.24, -1.45], ["Bi", 0.03, 0.03, 3.48], ["Bi", -0.03, -0.07, -3.48], ["Te", 4.41, 2.49, -1.36], ["Te", -4.41, -2.52, 1.36], ["Te", -4.44, 2.5, -1.4], ["Te", 0.02, 5.11, 1.39], ["Te", 4.44, -2.53, 1.4], ["Te", -0.02, -5.14, -1.39], ["Bi", 4.4, 0.04, -3.1], ["Bi", 2.17, 3.82, 3.11]], "+2": [["Te", 0.01, -2.42, 1.54], ["Te", 0.0, 2.43, -1.54], ["Te", -2.09, 1.27, 1.52], ["Te", 2.1, -1.27, -1.52], ["Te", -2.21, -1.25, -1.45], ["Te", 2.21, 1.25, 1.46], ["Bi", -0.05, -0.04, -3.44], ["Bi", 0.05, 0.04, 3.44], ["Te", -4.41, -2.5, 1.38], ["Te", 4.42, 2.5, -1.37], ["Te", -4.43, 2.51, -1.4], ["Te", 4.44, -2.51, 1.41], ["Te", -0.02, -5.11, -1.39], ["Te", 0.03, 5.12, 1.39], ["Bi", -4.4, -0.05, 3.13], ["Bi", 4.41, 0.05, -3.13]]}}}, "notes": {"on all the methods": ["Charges from +4 to −4 were calculated, in a supercell of 50 atoms whose images lie 11.6 Å apart. There, at one mean-value k-point, away from Γ, VASP relaxed 169 defect structures with PBEsol, and then, with r²SCAN+rVV10, the best at each charge that the defect held. A relaxation stops, often at its first step in the second functional, once it is predicted to gain under 4 meV more in the first or 8 meV in the second (16 after its first step), and that gain is counted. One that runs out of steps may have up to 50 meV left. The size correction (after Kumagai and Oba) uses a static permittivity of 23 to 103 by axis. Of the structures in PBEsol, 120 began from random places, at charges of +4, +3, +2, +1 and 0. An earlier best structure at each such charge was also relaxed further in PBEsol, towards a tolerance of 0.2 meV. Where PBEsol left other forms near the best there, the lowest few were relaxed in r²SCAN+rVV10 too. Last, six in PBEsol began from the best structure of a nearby charge. That stage found no clearly lower state that is counted. Since the first supercell's size can decide between close structures, two more of them, at charges of +4 and +2, were relaxed in r²SCAN+rVV10 in a larger one too. No clearly lower state came of that.", "Only its likeliest places and some random ones were calculated, so a lower one may have been missed.", "A guest that takes a host atom's site, and leaves that atom between the others, can count as this defect too, but the search often misses such forms. The values aren't compared with those of the two as separate defects, which may cost less.", "Only the nearest neighbours are listed, so longer bonds may be left out.", "Every value leaves out spin–orbit coupling, which in r²SCAN+rVV10 narrows the host's gap by 0.60 eV (88%).", "The host was relaxed with its symmetry kept. On a coarser k-mesh that both codes took, VASP's gap with the supercell's PAW files differs from our DFT code's in HSE06 by −0.060 eV (−7.1%), and in DD-RSH-CAM by −0.023 eV (−3.4%). The conduction-band bottom is set by our DFT code's gap, so depths below it from VASP's cells would change by as much against VASP's own.", "DD-RSH-CAM's share of exact exchange comes from the electronic permittivity in r²SCAN, and wasn't made self-consistent. Fitted to the screening in the random-phase approximation on r²SCAN's bands, its inverse range is 1.16 Å⁻¹.", "Spin–orbit coupling closes the host's gap in r²SCAN, or nearly does, and may invert its bands, so that gap's change may understate how far the edges move.", "The search can still miss a lower structure. In 91 settled defects of a random sample, twelve further random starting structures at each charge that they held lowered the least energy at some Fermi level by over 0.1 eV in 11, in r²SCAN's first supercell. The median of those falls was 0.4 eV (17% of the gap), and the largest 1.9 eV. Counting unstable charges too, 27 of 424 states fell by over 0.1 eV. This record's search had one more round than was tested there, and how often that still misses a structure wasn't measured.", "To scale any error here, 0.1 eV is 12% of this crystal's gap in HSE06. The tests and other runs of ours that the methods' notes cite mostly used earlier builds of the programs."], "on r²SCAN+rVV10": ["Aligned by the mean electrostatic potential, HSE06's valence-band top lies 0.18 eV below r²SCAN+rVV10's, and its conduction-band bottom level with r²SCAN+rVV10's, whose gap is 0.66 eV with the supercell's settings. Unless it is said below, a deep level stays put while those edges move, so its depth changes by that edge's shift.", "With r²SCAN+rVV10, VASP also relaxed the states that are stable or nearly so in a larger supercell, of 95 atoms whose images lie 15.2 Å apart, and corrected them likewise. That changed their energies by +0.02 eV at +4, +0.09 eV at +3, 0.00 eV at +2 and −0.03 eV at +1. In that cell they and the perfect crystal were last relaxed with four k-points in place of one, which by itself changed their energies by up to 0.14 eV. One more state was run in that cell, but at a charge of 0 in a form that isn't r²SCAN+rVV10's stable one, a carrier that was held in the first cell didn't stay localised there by our test, which can be too strict, so its energy is less sure. The results include those changes, while the structures and the relaxation that follows a capture are the first cell's. Any other charge takes the change of the nearest one that was repeated. Counting from the valence-band top, the first cell alone gave (+4/+3) at 0.02 eV; (+3/+2) at 0.44 eV; (+2/+1) not settled; (+1/0) not settled.", "The level (+2/+1) isn't given: a further electron may well be held like the one before it, but this method can't show how deeply. It isn't known whether the defect can turn negative.", "At a charge of +4, it has 6 Te at 2.76 to 2.91 Å. At a charge of +3, with one unpaired electron and 77% of the atoms' spin on one Ti, it has 6 Te at 2.83 to 2.90 Å. At a charge of +2, with two unpaired electrons and 80% of the atoms' spin on one Ti, it has 6 Te at 2.87 to 2.93 Å and 2 Bi at 3.44 Å.", "From its element at 0 K, whatever else that would form, it costs 1.61 eV less.", "At a charge of +3 the defect can capture an electron from the conduction-band bottom, which frees 0.49 eV. The atoms then move, by 2.3 amu^½ Å in mass-weighted distance, and give 0.08 eV to phonons, so the emission peaks at 0.41 eV. Of that relaxation, 0.03 eV is the correction for the cell's size, mostly for the ions' polarisation beyond it. The motion and its forces are only those within the cell. They relax too little within the cell for the phonons' energy to be told from noise, but by a classical estimate the band is 0.15 eV wide at half its height at 300 K. As it came, that energy is 14 meV, for a Huang–Rhys factor of 5.7, which is only for information. The two states' parabolas cross 0.54 eV up, which is the classical barrier to capture without light. Any error in HSE06's gap passes into these energies. This isn't the light of a transition within Ti's own d or f shells, which wasn't calculated. With so little relaxation the barrier can't be told from noise either. In our tests of an earlier version of this method in GaN, emission peaks were 0.15 to 0.9 eV too low, or 4 to 26% of its gap.", "Where Ti has a partly filled d or f shell, its levels are less sure, since r²SCAN misplaces such a shell. That near the valence-band top, and at so high a charge, (+4/+3) may not lie in the gap at all, given the error of the correction for the cell's size.", "These further numbers aren't settled. By r²SCAN+rVV10's own states, at +4, +3, +2, +1, 0, −1, −2, −3 and −4, (+2/+1) lies 0.09 eV inside the conduction band, and (+1/0) lies 0.22 eV inside the conduction band.", "Whether a charge more negative than +1 is stable isn't known, since that turns on an energy that this method can't give.", "These numbers aren't settled, and are only for information. With the Fermi level at the valence-band top, the formation energy came out at 1.04 eV or less at a charge of +1, 1.89 eV or less at 0, 3.41 eV at −1, 4.85 eV at −2, 5.65 eV at −3 and 6.60 eV at −4. A bound isn't a run's energy, but that of the next charge with a weakly bound carrier added.", "With the Fermi level less than 0.06 eV above the valence-band top its energy is below zero, so it would form until it had pushed the Fermi level back.", "The level (+4/+3) lies inside r²SCAN's own valence band, and would leave the gap if it moved with that edge to HSE06's.", "The chemical potentials rest on energies at 0 K in r²SCAN+rVV10, by our DFT code, of the elements, the host and any competing phases, each relaxed within its symmetry and searched for lower magnetic states in small cells. Those phases were picked from lists of known and predicted crystals by earlier calculations and learned potentials' estimates, so one may have been missed. Unmeasured cells that seem to be only the host with a little of the guest weren't counted.", "The potentials depend on a compound of which our lists have no measured structure. If it isn't really so stable, the defect would usually cost less."], "on HSE06": ["Our DFT code then relaxed the perfect cell and ten of the defect's structures in HSE06, on the same lattice but without dispersion forces. The perfect cell's atoms moved by up to 0.03 Å, which gained 0.03 eV, and the defect's structures were given the same moves beforehand. The valence-band top and the gap of 0.86 eV are HSE06's by our DFT code for the crystal's own cell, whose atoms were relaxed likewise, but on a k-mesh and with its symmetry kept. That widened the gap by 0.02 eV.", "At each structure's end our DFT code searched for a lower electronic state, with the net spin free. The atoms were held in that search, so it can miss a state that is lower only once they have moved. For the states that count it found none more than 0.03 eV lower.", "With r²SCAN+rVV10, VASP also relaxed the states that are stable or nearly so in a larger supercell, of 95 atoms whose images lie 15.2 Å apart, and corrected them likewise. That changed their energies by +0.02 eV at +4, +0.09 eV at +3, 0.00 eV at +2 and −0.03 eV at +1. In that cell they and the perfect crystal were last relaxed with four k-points in place of one, which by itself changed their energies by up to 0.14 eV. One more state was run in that cell, but at a charge of 0 in a form that isn't r²SCAN+rVV10's stable one, a carrier that was held in the first cell didn't stay localised there by our test, which can be too strict, so its energy is less sure. HSE06 wasn't run in that cell, and its energies at those charges are given the same changes. Any other charge takes the change of the nearest one that was repeated.", "As the Fermi level rises through the gap, the defect's charge seems to go from +3 to +2, then +1, then 0. (+3/+2) lies 0.30 eV above the valence-band top and 0.57 eV below the conduction-band bottom. (+2/+1) isn't settled: at a charge of +1, a further electron may well be held like the one before it, but this method can't show by how much. (+1/0) isn't settled: at a charge of +1, a further electron may well be held like the one before it, but this method can't show by how much. It isn't known whether the defect can turn negative.", "Counting from the valence-band top, the study from r²SCAN+rVV10's energies, in HSE06's gap of 0.84 eV on r²SCAN's structure, has (+4/+3) at 0.09 eV; (+3/+2) at 0.35 eV; (+2/+1) not settled; (+1/0) not settled. Not all of that study's levels are settled.", "At a charge of +3, with one unpaired electron and 87% of the atoms' spin on one Ti, it has 6 Te at 2.84 to 2.90 Å. At a charge of +2, with two unpaired electrons and 82% of the atoms' spin on one Ti, it has 6 Te at 2.90 to 2.94 Å and 2 Bi at 3.44 Å.", "The defect's own relaxation in HSE06 gained 0.04 eV at +4, 0.01 eV at +3, 0.01 eV at +2, 0.02 eV at +1, 0.08 eV at 0, 0.06 eV at −1, 0.26 eV at −2, 0.04 eV at −3 and 0.06 eV at −4.", "At a charge of +3 the defect can capture an electron from the conduction-band bottom, which frees 0.57 eV. The atoms then move, by 2.6 amu^½ Å in mass-weighted distance, and give 0.11 eV to phonons, so the emission peaks at 0.46 eV. Of that relaxation, 0.03 eV is the correction for the cell's size, mostly for the ions' polarisation beyond it. The motion and its forces are only those within the cell. They relax too little within the cell for the phonons' energy to be told from noise, but by a classical estimate the band is 0.18 eV wide at half its height at 300 K. As it came, that energy is 14 meV, for a Huang–Rhys factor of 7.8, which is only for information. The two states' parabolas cross 0.48 eV up, which is the classical barrier to capture without light. Any error in HSE06's gap passes into these energies. This isn't the light of a transition within Ti's own d or f shells, which wasn't calculated. With so little relaxation the barrier can't be told from noise either. This hybrid's light, as it's calculated here, wasn't checked against measurement.", "Where Ti has a partly filled d or f shell, its levels are less sure, since its starting structures and spins come from semilocal functionals, and a hybrid too can misplace such a shell. That near the valence-band top, and at so high a charge, (+3/+2) may not lie in the gap at all, given the error of the correction for the cell's size.", "These further numbers aren't settled. By HSE06's own states, at +4, +3, +2, +1, 0, −1, −2, −3 and −4, (+1/0) lies 0.15 eV inside the conduction band, and (+2/+1) lies 0.29 eV inside the conduction band."], "on DD-RSH-CAM": ["Our DFT code then relaxed the perfect cell and ten of the defect's structures in DD-RSH-CAM, on the same lattice but without dispersion forces. The perfect cell's atoms hardly moved. The valence-band top and the gap of 0.70 eV are DD-RSH-CAM's by our DFT code for the crystal's own cell, whose atoms were relaxed likewise, but on a k-mesh and with its symmetry kept. That hardly changed the gap. DD-RSH-CAM's share of exact exchange falls from 100% at short range to 4% at long range, which is the inverse of the crystal's electronic permittivity, and is half way between at 0.4 Å.", "At each structure's end our DFT code searched for a lower electronic state, with the net spin free. The atoms were held in that search, so it can miss a state that is lower only once they have moved. At a charge of +4 it found a state 0.06 eV lower, with a net moment of 0.0 μB, which isn't counted, since a carrier is in a band or a wide orbital there, which gains too much by exchange with itself in so small a cell.", "With r²SCAN+rVV10, VASP also relaxed the states that are stable or nearly so in a larger supercell, of 95 atoms whose images lie 15.2 Å apart, and corrected them likewise. That changed their energies by +0.02 eV at +4, +0.09 eV at +3, 0.00 eV at +2 and −0.03 eV at +1. In that cell they and the perfect crystal were last relaxed with four k-points in place of one, which by itself changed their energies by up to 0.14 eV. One more state was run in that cell, but at a charge of 0 in a form that isn't r²SCAN+rVV10's stable one, a carrier that was held in the first cell didn't stay localised there by our test, which can be too strict, so its energy is less sure. DD-RSH-CAM wasn't run in that cell, and its energies at those charges are given the same changes. Any other charge takes the change of the nearest one that was repeated.", "As the Fermi level rises through the gap, the defect's charge seems to go from +3 to +2, then +1, then 0. (+3/+2) lies 0.08 eV above the valence-band top and 0.62 eV below the conduction-band bottom. (+2/+1) isn't settled: at a charge of +1, a further electron may well be held like the one before it, but this method can't show by how much. (+1/0) isn't settled: at a charge of +1, a further electron may well be held like the one before it, but this method can't show by how much. It isn't known whether the defect can turn negative.", "Counting from the valence-band top, the study from r²SCAN+rVV10's energies, in HSE06's gap of 0.8 eV, has (+4/+3) at 0.09 eV; (+3/+2) at 0.35 eV; (+2/+1) not settled; (+1/0) not settled. That puts (+4/+3) 0.76 eV and (+3/+2) 0.49 eV below HSE06's conduction-band bottom. Not all of that study's levels are settled.", "At a charge of +3, with one unpaired electron and 89% of the atoms' spin on one Ti, it has 6 Te at 2.84 to 2.91 Å. At a charge of +2, with two unpaired electrons and 85% of the atoms' spin on one Ti, it has 6 Te at 2.91 to 2.95 Å and 2 Bi at 3.43 Å.", "The defect's own relaxation in DD-RSH-CAM gained 0.02 eV at +4, 0.01 eV at +3, 0.03 eV at +2, 0.04 eV at +1, 0.07 eV at 0, 0.03 eV at −1, 0.09 eV at −2, 0.02 eV at −3 and 0.01 eV at −4.", "Where Ti has a partly filled d or f shell, its levels are less sure, since its starting structures and spins come from semilocal functionals, and a hybrid too can misplace such a shell. That near the valence-band top, and at so high a charge, (+3/+2) may not lie in the gap at all, given the error of the correction for the cell's size.", "These further numbers aren't settled. By DD-RSH-CAM's own states, at +4, +3, +2, +1, 0, −1, −2, −3 and −4, (+1/0) lies 0.23 eV inside the conduction band, and (+2/+1) lies 0.36 eV inside the conduction band."]}, "run_times": ["HSE06 single point, with a search for lower states, in our DFT code, 2 runs (50 to 51 atoms): 452 to 1,293 s each on 8 vCPUs (Intel Xeon).", "HSE06 relaxation, with a search for lower states, in our DFT code, 12 runs (50 to 51 atoms): 718 to 2,922 s each on 8 vCPUs (AMD EPYC, Intel Xeon).", "HSE06 band edges of the host in our DFT code, 2 runs (5 atoms): 8 to 10 s each on 16 vCPUs (AMD EPYC).", "HSE06 relaxation of the host's own cell in our DFT code (5 atoms): 56 s on 8 vCPUs (Intel Xeon).", "DD-RSH-CAM single point, with a search for lower states, in our DFT code (50 atoms): 494 s on 8 vCPUs (AMD EPYC).", "DD-RSH-CAM relaxation, with a search for lower states, in our DFT code, 11 runs (50 to 51 atoms): 234 to 5,753 s each on 8 vCPUs (AMD EPYC, Intel Xeon).", "DD-RSH-CAM band edges of the host in our DFT code (5 atoms): 10 s on 16 vCPUs (AMD EPYC).", "DD-RSH-CAM relaxation of the host's own cell in our DFT code (5 atoms): 15 s on 8 vCPUs (AMD EPYC).", "HSE06 single point of a reference in our DFT code (2 atoms): 21 s on 8 vCPUs (AMD EPYC).", "r²SCAN+rVV10 single point, with a search for lower states, in our DFT code, 4 runs (50 to 51 atoms): 72 to 102 s each on 8 vCPUs (AMD EPYC, Intel Xeon).", "r²SCAN+rVV10 single point of a reference in our DFT code (2 atoms): 5 s on 8 vCPUs (AMD EPYC).", "G₀W₀ of the host in our DFT code (5 atoms): 63 s on 16 vCPUs (Intel Xeon).", "G₀W₀ of a doped supercell in our DFT code (51 atoms): 90 s on 16 vCPUs (AMD EPYC)."]}